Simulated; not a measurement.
{"formula": "Rb3K2AuBi2", "space_group": "R-3m", "property": "spin–orbit splittings at the band edges", "method": {"name": "r²SCAN with spin–orbit coupling", "program": "dft", "known_error": "In our tests on 11 semiconductors with no atom heavier than tellurium, r²SCAN's split-off energies were typically 5% under the measured ones (in Carrier and Wei, arXiv:cond-mat/0403409), while its gaps are usually too narrow, and its spin splittings have had only one test against measurement (Sakano et al., arXiv:1205.3005)."}, "notes": ["The bands, and so the gap, were made self-consistent with spin–orbit coupling, with no atom moved.", "The crystal has an inversion, which with time reversal keeps every level twofold, so no band's spins are split.", "Coordinates of k are in the reciprocal axes of the conventional cell.", "The remaining notes are on the crystal's structure and ground state.", "The ground state's two gaps alone don't show whether spin–orbit coupling has inverted the bands.", "Without spin–orbit coupling, the gap in r²SCAN+rVV10 of a compound of Pb, Bi or Po can be far wider than the real one, as it is in PbTe and Bi₂Te₃.", "With spin–orbit coupling a gap in r²SCAN+rVV10 is usually too narrow, unless the bands are inverted, so it needn't be nearer the real one than the gap without."], "caution": "Some of these results are doubtful; see the notes after them.", "structure": {"cell": {"a": 6.095, "c": 29.401}, "sites": [["Rb", "3a", 0, 0, 0], ["Rb", "6c", 0, 0, 0.1366], ["K", "6c", 0, 0, 0.2835], ["Au", "3b", 0, 0, 0.5], ["Bi", "6c", 0, 0, 0.407]], "relaxed_in": "r²SCAN+rVV10", "starting_structure": "a guess, made by putting other elements into another crystal's structure, and relaxing or resizing it with learned potentials"}, "values": {"r²SCAN_gap_without_the_coupling_eV": 0.83, "r²SCAN_gap_with_the_coupling_eV": 0.39, "valence_top_at": "zone-boundary point k = (0, 0, 1.5)", "conduction_bottom_at": "Γ", "valence_spin_splitting_meV": 0, "valence_spin_splitting_coefficient_α_eV_Å": 0, "conduction_spin_splitting_meV": 0, "conduction_spin_splitting_coefficient_α_eV_Å": 0}, "ground_state": {"method": "r²SCAN+rVV10", "program": "dft", "energy_above_hull_meV_per_atom": 0, "magnetic_order": "none"}, "notes_on_the_results": {"notes": ["In so narrow a gap the coupling may have inverted the bands, which this calculation doesn't check.", "Without the coupling, neither edge is a threefold level that lies clear of the other bands, so no split-off energy is given."]}, "run_times": {"this_property": ["r²SCAN single point, 2 runs (8 atoms): 8 s (32 k-points) and 13 s (108 k-points) on 4 vCPUs (Intel Xeon).", "r²SCAN single point with band energies, 2 runs (8 atoms, 108 k-points): 12 s (bands at 6 k-points) and 24 s (bands at 49 k-points) on 4 vCPUs (Intel Xeon).", "r²SCAN+SOC single point with band energies (8 atoms, 49 k-points, with a search for the band edges over many further k-points): 17 s on 16 vCPUs (Intel Xeon).", "Together these used 8.3 vCPU-minutes."]}}